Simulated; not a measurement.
{"title": "Electromigration: the electrons' wind on dissolved Nb as it jumps into a vacancy of Ta", "method": "Plane-wave PAW DFT, at 570 eV with a Fermi–Dirac smearing of 0.1 eV and no spin–orbit coupling, in a cell of 64 sites at the cold lattice. r²SCAN relaxed this named jump's ends, from shaken starts, and its path, by a nudged elastic band of five images, and searched its start and top for lower electronic states. Other routes through the crystal weren't searched here. On a spline through that band, and with no further relaxation, 9 images (half of them by symmetry) gave self-consistent Hamiltonians on 5×5×5 k-points, which the program projected on s, p and d orbitals on 2×2×2. The highest energy is that of a parabola through the top three. The wind is from our own script, and not from that program. It sets each Hamiltonian into the infinite crystal, solves for the scattered waves at the Fermi level (broadened by 0.06 eV) to all orders, fills them as a current would with one relaxation time for all, and sums their work on the atom and its yielding neighbours. Between images it interpolates the Hamiltonians by a cubic, and takes more points of that wherever the force peaks. PBEsol, RPBE and LAK take the same path, scaled to each one's own volume of the crystal, and start from the same spin state. This is a jump in the bulk, whereas atoms in a thin line mostly move along its boundaries and faces. LAK's energies aren't given.", "our tests": "From cells of 64 sites to ones of 108 or 125, r²SCAN's K changed by 1 to 11% for the own atoms of Al, Cu and Mo, by 9 µΩ·cm (over half of a value near zero) for Rh's, and by 40% for Ni in NiAl. From about 100 sites to twice as many, it changed by 7% for that jump and by 4% for one of Al in CuAl2. Twice as many images changed it by 2% or less for Mn in Cu and Nb in Al3Nb, by 3 and 12 µΩ·cm (17% and nearly all, of values near zero) for Ir in IrAl and Rh in RhSi, and by 6 to 48% for Co in Cu, Rh, Ir, W and Co2Si, whose electronic state seems to switch on the way. A band of 11 images changed it by at most 5% in five crooked jumps, and twice the broadening raised Mo's by 11%. On unrelaxed jumps in PBEsol, a rough second route through the program's own linear response gave the force at the top within about 15% in Cu and Al and 35% in Mo. The single relaxation time is untested, and matters most where electrons and holes nearly cancel.", "lab check": "This method missed its lab check. Against 14 firmly measured effective charges times resistivities, nearly all in noble or simple metals, the main method had the wrong sign in 1 (sodium, whose cold cell distorted), and erred by a factor of 1.7 on average, with a wrong sign counted as tenfold. Against 14 less certain ones it had the wrong sign in 4, and the factor was 3.3. In transition metals its sign was wrong in 3 of 4. Most measurements include the direct force, and laboratories differ severalfold. We found none for Ru, Mo, Rh, Ir, W or a compound.", "host": {"formula": "Ta", "structure": "bcc", "space group": "Im-3m (229)", "a, b and c in r²SCAN, Å": [3.305, 3.305, 3.305]}, "jump": {"sites": "from the Ta site to another", "length, Å": 2.86, "in units of a, b and c": [0.5, 0.5, 0.5]}, "result": {"about": "K is the current's work over the whole jump, divided by the jump's length, the charge e and the current density. It's negative where the atom is pushed along the electrons' flow, towards the anode, and K over the metal's resistivity is the wind's part of this jump's effective charge Z*. The field's direct force isn't in it. An element's measured Z* combines all the jumps that carry it through the crystal, and a solute's also has the flow of vacancies around it.", "the wind's coefficient K, in µΩ·cm, for a current along the jump": {"r²SCAN": 124, "PBEsol": 126, "RPBE": 124, "LAK": 96}, "K with the Fermi level 0.05 eV lower and higher, in r²SCAN": [122, 127], "direction": "As calculated, with the current along the jump, the wind pushes it against the electrons' flow in each method, and their range is 26% of their mean. K's real sign may be the opposite, since this method often had the wrong sign against the few, uncertain measurements in transition metals.", "the size of its mean force at 10 MA/cm², in r²SCAN, eV/µm": 0.12, "the highest energy over the start, with no current, eV": {"r²SCAN": 0.63, "PBEsol": 0.61, "RPBE": 0.57}, "rates": {"about": "The common logarithm of (kT/h) exp(−E/kT), per second, for this jump once the vacancy is there, with the highest energy as E. The prefactor is assumed, so it may be a power of ten or two off. In our tests, larger cells changed such barriers by up to 7%, or by up to about 2.5 powers of ten at 105 °C.", "105 °C": {"r²SCAN": 4.5, "PBEsol": 4.8, "RPBE": 5.3}, "400 °C": {"r²SCAN": 8.4, "PBEsol": 8.6, "RPBE": 8.9}}}, "along the path, in r²SCAN": {"the atom's progress along the jump at each image, Å": [0.16, 0.46, 0.79, 1.11, 1.43, 1.75, 2.07, 2.4, 2.7], "energy at each image, eV": [0.0, 0.12, 0.33, 0.54, 0.63, 0.54, 0.33, 0.12, 0.0], "K in each stretch between images, µΩ·cm": [102, 88, 145, 224, 224, 145, 88, 102], "its nearest atoms in r²SCAN, Å": {"at the start": ["3 Ta at 2.86", "3 Ta at 2.89", "1 Ta at 3.03", "1 Ta at 3.15", "2 Ta at 3.16", "2 Ta at 3.40", "1 Ta at 3.41"], "at the top": ["6 Ta at 2.79"]}, "the whole defect's resistivity, µΩ·cm per at.%": {"by our script, with Ziman's formula, along the jump": {"at the start": 7.28, "at the middle image": 11.0}, "at the start, as a mean over directions": {"by that formula": 7.18, "by the program's own solver, in r²SCAN": 6.76}}}, "series": ["The electrons' wind on dissolved Nb in conductors for wiring", "The electrons' wind on atoms that jump 2.86 Å into a vacancy of Ta"], "structures, in r²SCAN": {"crystal": {"primitive vectors, Å": [[-1.6527, 1.6527, 1.6527], [1.6527, -1.6527, 1.6527], [1.6527, 1.6527, -1.6527]], "atoms, Å": ["Ta 0 0 0"], "supercell, in primitive vectors": [[4, 0, 0], [0, 4, 0], [0, 0, 4]]}, "the jump's two sites, Å": [[0.0, 0.0, 0.0], [1.6527, 1.6527, 1.6527]], "the atom and its nearest at the start, from its first site": ["Nb 0.091 0.091 0.092", "Ta 1.649 -1.733 1.648", "Ta -1.735 1.648 1.647", "Ta 1.649 1.648 -1.735", "Ta -1.629 -1.631 1.648", "Ta -1.629 1.647 -1.63", "Ta 1.648 -1.63 -1.629", "Ta -1.656 -1.656 -1.655", "Ta 0.086 3.246 0.083", "Ta 0.08 0.083 3.248", "Ta 3.248 0.084 0.083", "Ta -3.308 -0.015 -0.015", "Ta -0.014 -3.309 -0.014", "Ta -0.015 -0.014 -3.31", "Ta 3.206 0.094 3.208", "Ta 0.092 3.208 3.21", "Ta 3.213 3.21 0.09"], "the atom and its nearest at the top, from its first site": ["Nb 0.826 0.826 0.827", "Ta 0.018 0.019 3.372", "Ta 1.635 1.633 -1.719", "Ta 1.635 -1.722 1.635", "Ta 3.375 0.017 0.018", "Ta -1.722 1.635 1.635", "Ta 0.018 3.375 0.018", "Ta 3.21 0.079 3.211", "Ta -1.557 1.573 -1.558", "Ta 0.078 3.21 3.212", "Ta 1.574 -1.557 -1.559", "Ta -1.561 -1.56 1.576", "Ta 3.214 3.212 0.077", "Ta 3.251 3.251 3.248", "Ta -1.598 -1.598 -1.595", "Ta 0 -3.368 0", "Ta 1.653 5.021 1.653", "Ta -3.37 0 0", "Ta 5.023 1.653 1.653", "Ta 1.651 1.652 5.023", "Ta 0.001 0.001 -3.371"]}, "run_times": ["r²SCAN relaxation of the perfect crystal (1 atoms): 8 s on 8 vCPUs (AMD EPYC).", "r²SCAN relaxations and nudged elastic band in the DFT code, in which at least one calculation stopped for want of memory (63 atoms): 5,175 s on 16 vCPUs (Intel Xeon 6975P-C).", "r²SCAN relaxations and nudged elastic band in the DFT code (63 atoms): 230 s on one H100.", "r²SCAN single points along a jump, with their models in local orbitals, in the DFT code (63 atoms): 2,462 s on 16 vCPUs (AMD EPYC 9755).", "PBEsol stresses of the perfect crystal, for its volume, in the DFT code (1 atoms): 8 s on 8 vCPUs (AMD EPYC).", "PBEsol single points along a jump, with their models in local orbitals, in the DFT code (63 atoms): 2,072 s on 16 vCPUs (AMD EPYC 9755).", "RPBE stresses of the perfect crystal, for its volume, in the DFT code (1 atoms): 8 s on 8 vCPUs (AMD EPYC).", "RPBE single points along a jump, with their models in local orbitals, in the DFT code (63 atoms): 815 s on 16 vCPUs (AMD EPYC 9R45).", "LAK stresses of the perfect crystal, for its volume, in the DFT code (1 atoms): 8 s on 8 vCPUs (AMD EPYC).", "LAK single points along a jump, with their models in local orbitals, in the DFT code (63 atoms): 2,893 s on 16 vCPUs (AMD EPYC 9755).", "r²SCAN residual resistivity in the DFT code (63 atoms): 265 s on 16 vCPUs (Intel Xeon 6975P-C)."]}